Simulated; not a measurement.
{"formula": "Na2AsTe2", "space_group": "P2_12_12_1", "property": "refractive index and optical absorption", "method": {"name": "r²SCAN+rVV10 by independent particles, moved to HSE06's gap, without excitons, local fields, phonons or spin–orbit coupling", "program": "dft", "known_error": "In our tests on 54 crystals with direct gaps over 1.2 eV, it missed the refractive index measured below the gap by 3% on average, while Abbe numbers were about a quarter too high, and absorption near the edge was often only half the measured."}, "notes": ["Local fields, which are strong in a molecule or a molecular ion, would lower the index most along its bonds, and can halve the birefringence. If p, d or f levels of Te form a band edge, spin–orbit coupling mixes them, which can brighten a weak or forbidden transition, though not one that parity forbids.", "The onsets share the error of HSE06's gap. In our tests on 150 semiconductors to which it gave 1 to 4 eV, HSE06 missed the measured gap by 0.3 eV on average, and was up to about 1 eV too narrow in ionic ones.", "Coordinates of k are in the reciprocal axes of the conventional cell.", "The remaining notes are on the crystal's structure and ground state.", "The gap in r²SCAN+rVV10 is typically 20 to 30% too narrow, by our tests."], "caution": "Some of these results are doubtful; see the notes after them.", "values": {"refractive_index_at_long_wavelengths": 2.75, "electronic_permittivity": 7.59, "refractive_index_at_589_nm": 3.3, "refractive_index_at_589_nm_by_polarisation": {"along a": 3.47, "along b": 2.95, "along c": 3.45}, "birefringence_at_long_wavelengths": 0.201, "birefringence_at_589_nm": 0.515, "abbe_number": null, "onset_of_direct_absorption_at_1_per_μm_eV": 1.76, "onset_above_band_gap_eV": 0.04, "onset_of_direct_absorption_at_10_per_μm_eV": 2.12, "direct_absorption_at_589_nm_per_μm": 9.8, "efficiency_of_an_ideal_solar_cell_0.5_μm_thick_by_direct_absorption_percent": 27.0}, "structure": {"cell": {"a": 8.68, "b": 9.745, "c": 13.865}, "sites": [["Na", "4a", 0.0732, 0.1287, 0.3765], ["Na", "4a", 0.088, 0.638, 0.8708], ["Na", "4a", 0.1731, 0.561, 0.5619], ["Na", "4a", 0.2245, 0.7564, 0.3087], ["As", "4a", 0.1022, 0.9771, 0.0614], ["As", "4a", 0.2217, 0.8503, 0.6358], ["Te", "4a", 0.0123, 0.8445, 0.5005], ["Te", "4a", 0.0831, 0.4512, 0.2918], ["Te", "4a", 0.1028, 0.9592, 0.7888], ["Te", "4a", 0.2362, 0.2456, 0.5675]], "relaxed_in": "r²SCAN+rVV10", "starting_structure": "a measured one from the Crystallography Open Database"}, "ground_state": {"method": "r²SCAN+rVV10", "program": "dft", "energy_above_hull_meV_per_atom": 0, "magnetic_order": "none"}, "notes_on_the_results": {"notes": ["Every transition is moved up by 0.36 eV, which makes the least direct gap 1.76 eV, as in HSE06. The band gap in HSE06 is 1.72 eV, and without phonons nothing is absorbed between the two.", "The transition across r²SCAN+rVV10's least direct gap, at a point near k = (0.37, 0.02, 0), is weak: its Kane energy 2|p|²/m is 0.55 eV, as a mean over polarisations (0.00 along a, 0.68 along b and 0.96 along c). The first transition at that point whose mean Kane energy is 1 eV or more lies 1.33 eV higher.", "The polarisations' onsets lie close together: their spread, from where one reaches 1 per μm to where all do, is 0.03 eV.", "Up to 9 eV, the mean ε₂, smoothed by 0.1 eV, has peaks of 7.9 at 3.3 eV and 8.3 at 6.3 eV.", "Light of 589 nm lies above the direct gap, so the index there is the real part of a complex one, which we haven't tested and which can change fast with the wavelength. The mean index rises by 0.0083 from 656 to 486 nm, for an Abbe number of 278.1, which doesn't count, since the crystal absorbs at or near those wavelengths.", "Sunlight (AM1.5G) offers 22.0 mA/cm² above the band gap of 1.72 eV, of which a film 500 nm thick on a mirror, with no reflection at its front, absorbs 20.7. With only the radiative loss of a perfect absorber with that gap, a film's efficiency would be 27.0%.", "Spin–orbit coupling, which is left out, narrows the least direct gap by 0.14 eV, and may move the onsets by as much."]}, "run_times": {"this_property": ["HSE06 single point with band energies (40 atoms, 4 k-points, bands at 10 k-points): 3.2 min on 32 vCPUs (AMD EPYC).", "r²SCAN+rVV10 single point with independent-particle optics (40 atoms, 18 k-points, 465 bands, k·p interpolation between the k-points): 2.7 min on 16 vCPUs (Intel Xeon).", "r²SCAN+rVV10 single point with independent-particle optics (40 atoms, 18 k-points, 1 k-point for the optics, 62 empty bands): 1.9 min on 16 vCPUs (Intel Xeon).", "Together these used 2.9 vCPU-hours."]}}